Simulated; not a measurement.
{"material": "amorphous Zr₄₃Hf₃₇Mg₂₀ oxynitride with 7% N", "family": "amorphous high-κ oxides", "design": {"base": "Zr", "second": "Mg", "second_percent": 20, "third": "Hf", "third_percent": 37, "fourth": null, "fourth_percent": 0, "nitrogen": 7}, "nominal_atomic_percent": {"Hf": 13.51, "Mg": 7.3, "N": 4.44, "O": 59.05, "Zr": 15.7}, "method": "One cell of this glass, which learned potentials quenched from the melt and DFT then relaxed. One cell's values scatter about the glass's. Springs kept the hot anions from pairing. So fast a quench leaves more disorder than a real glass has, and the composition may really crystallise or unmix. VASP then calculated the cells in r²SCAN+rVV10 at one k-point, without spin. A cell counts as relaxed if no force is over 0.15 eV/Å. A learned potential proposes how the ions follow a strain or a field, and directions in which it slides are pinned. That can leave one cell's modulus a fifth too high. The moduli are Voigt's averages, an upper bound. Neighbours are counted within 1.32 times the cation's usual distance to its three nearest anions, and their means are over the cations. The mean bond length averages each kind of bond's median. The formation energy is from the elements' crystals and molecules, whose runs had their own cutoff and k-meshes, with no correction. The electrons' responses are plain r²SCAN's. The spectrum is of independent electrons on a finer mesh, with the empty bands raised by HSE06's shift. Tauc's line is fitted where α is 30,000 to 200,000 per cm, and no gap is given where it ends well below the cells' lowest transitions. The index is at 633 nm, from ε∞ in a finite field, with that spectrum's dispersion.", "check_against_measurements": {"summary": "Against measurements on dense films and bulk glasses of oxides and oxynitrides, this method's mean error, and its root-mean-square error in a change, were: density 1% low and 5% (45 cases); Young's modulus 18% low and 21% (29 cases); index 1% high and 3% (34 cases); dielectric constant κ 3% low and 37% (76 cases); Tauc gap 13% low and 23% (31 cases, and 1 with no value). Over amorphous materials of all sorts, they were 1% high and 2% for 50 bond lengths, and 1% high and 13% for 53 coordination numbers. No formation energy or thermal conductivity was compared.", "properties": {"density": {"bar": "met", "least_change_taken_as_resolved": "12%"}, "Young's modulus": {"bar": "missed, with an error in a change of 21% (23% among films), against a bar of 11% and 64% for predicting no change", "least_change_taken_as_resolved": "26%"}, "refractive index": {"bar": "missed, with an error in a change of 4.1% among films, against a bar of 3.5% and 19% for predicting no change", "least_change_taken_as_resolved": "7%"}, "dielectric constant κ": {"bar": "missed, with an error in a change of 37% (45% among films), against a bar of 15% and 90% for predicting no change", "least_change_taken_as_resolved": "57%"}, "Tauc gap": {"bar": "missed, with an error in a change of 23%, against a bar of 9% and 39% for predicting no change", "least_change_taken_as_resolved": "26%"}, "mean bond length": {"bar": "missed, with an error in a change of 2.7% among films, against a bar of 2% and 22% for predicting no change", "least_change_taken_as_resolved": "4%"}, "mean coordination number": {"bar": "missed, with an error in a change of 13% (15% among films), against a bar of 10% and 69% for predicting no change", "least_change_taken_as_resolved": "17%"}}}, "known_limit": "In the comparison with measurements, five of nine films with much La or Zr had a calculated κ of 1.6 to 1.8 times the measured one, though two of LaLuO₃ had a third too little. So a rise in κ that comes from adding either may not be real.", "atoms_in_the_cell": {"Hf": 13, "Mg": 7, "N": 4, "O": 57, "Zr": 15}, "density_g_per_cm3": 6.698, "youngs_modulus_gpa": 144.669, "mean_coordination": 6.0, "mean_bond_length_angstrom": 2.096, "formation_energy_ev_per_atom": -3.428, "static_dielectric_constant": 20.458, "refractive_index": 2.123, "tauc_gap_ev": 4.308, "bulk_modulus_gpa": 130.486, "shear_modulus_gpa": 54.998, "electronic_dielectric_constant": 4.342, "hse06_gap_between_levels_at_gamma_ev": 4.377, "failures": [], "structure_from_the_learned_potential": {"cubic_cell_side_angstrom": 10.647, "positions_angstrom": {"Hf": [[4.745, 6.453, 9.85], [9.69, 5.874, 0.737], [3.823, 3.214, 1.067], [3.858, 2.458, 6.857], [6.36, 1.429, 9.25], [7.652, 8.705, 0.502], [7.24, 0.907, 1.773], [3.376, 9.86, 8.452], [6.982, 4.213, 0.992], [9.331, 0.053, 8.875], [9.606, 0.174, 3.899], [5.41, 2.747, 4.052], [4.923, 10.135, 4.537]], "Mg": [[2.688, 6.95, 7.643], [9.261, 2.998, 9.722], [0.295, 2.507, 1.33], [1.887, 4.402, 4.122], [8.293, 8.468, 6.171], [0.091, 7.737, 8.933], [6.172, 8.84, 8.041]], "N": [[4.713, 8.458, 3.291], [3.474, 9.268, 5.735], [0.004, 6.818, 2.216], [8.297, 1.791, 8.374]], "O": [[10.019, 9.142, 4.973], [3.505, 3.196, 3.18], [2.122, 2.939, 5.532], [7.322, 7.237, 1.784], [8.423, 9.94, 2.334], [8.848, 1.917, 2.728], [4.842, 2.28, 10.236], [8.005, 4.705, 7.09], [8.127, 4.909, 10.095], [5.221, 4.991, 0.59], [0.875, 0.697, 4.965], [2.513, 4.67, 0.678], [4.242, 8.062, 8.499], [1.647, 8.667, 7.913], [6.675, 9.19, 5.018], [3.211, 5.633, 9.014], [8.445, 7.055, 4.619], [5.859, 2.294, 7.432], [1.48, 7.661, 5.193], [3.506, 0.168, 2.951], [5.928, 9.948, 1.166], [10.604, 5.252, 4.804], [3.842, 7.464, 0.716], [10.566, 3.58, 8.22], [1.891, 8.828, 1.655], [5.605, 6.178, 4.409], [6.493, 7.749, 9.756], [10.547, 9.422, 10.024], [7.282, 3.464, 4.62], [6.786, 7.279, 6.958], [9.834, 3.092, 5.845], [7.744, 10.633, 10.356], [2.417, 3.074, 8.184], [2.57, 6.073, 3.297], [0.802, 6.445, 10.316], [5.299, 10.527, 8.499], [10.438, 1.335, 10.408], [3.923, 6.313, 6.323], [8.156, 9.406, 7.928], [0.094, 0.278, 7.424], [2.629, 0.726, 7.24], [10.541, 4.079, 0.213], [9.433, 6.936, 7.513], [2.942, 10.259, 10.342], [8.538, 4.724, 2.216], [0.496, 0.514, 2.468], [5.878, 5.429, 8.458], [1.066, 5.803, 7.719], [8.482, 0.957, 5.329], [5.814, 2.918, 2.062], [6.212, 0.915, 3.529], [2.236, 1.896, 1.246], [7.542, 2.422, 0.281], [4.778, 3.859, 5.703], [4.294, 1.394, 5.158], [0.579, 3.172, 3.19], [8.959, 7.381, 10.179]], "Zr": [[1.08, 10.495, 0.577], [1.519, 4.578, 9.371], [2.13, 1.555, 3.497], [0.849, 2.094, 6.946], [10.395, 7.198, 4.138], [6.71, 7.619, 3.662], [4.008, 9.337, 1.551], [7.874, 2.452, 6.54], [1.978, 6.739, 1.436], [10.074, 5.078, 6.801], [9.262, 3.597, 3.805], [1.43, 9.57, 6.05], [3.537, 7.331, 4.641], [5.788, 5.536, 6.377], [7.761, 6.395, 8.616]]}}, "structure_relaxed_by_dft": {"cubic_cell_side_angstrom": 10.617, "positions_angstrom": {"Hf": [[4.737, 6.438, 9.802], [9.639, 5.872, 0.732], [3.81, 3.214, 1.072], [3.834, 2.455, 6.839], [6.343, 1.427, 9.228], [7.66, 8.69, 0.48], [7.208, 0.921, 1.764], [3.373, 9.827, 8.412], [6.944, 4.222, 0.98], [9.313, 0.056, 8.862], [9.564, 0.167, 3.886], [5.38, 2.743, 4.04], [4.927, 10.107, 4.532]], "Mg": [[2.686, 6.922, 7.601], [9.22, 2.996, 9.705], [0.303, 2.511, 1.321], [1.879, 4.392, 4.122], [8.286, 8.44, 6.153], [0.091, 7.723, 8.908], [6.144, 8.812, 7.989]], "N": [[4.73, 8.435, 3.284], [3.492, 9.226, 5.749], [0.006, 6.793, 2.211], [8.271, 1.791, 8.358]], "O": [[10.004, 9.115, 4.971], [3.489, 3.198, 3.17], [2.114, 2.931, 5.526], [7.352, 7.188, 1.746], [8.383, 9.894, 2.343], [8.815, 1.907, 2.748], [4.825, 2.277, 10.213], [7.967, 4.706, 7.048], [8.084, 4.908, 10.056], [5.171, 4.984, 0.595], [0.852, 0.708, 4.957], [2.475, 4.644, 0.688], [4.229, 8.03, 8.461], [1.638, 8.65, 7.905], [6.684, 9.173, 5.007], [3.175, 5.632, 9.007], [8.442, 7.021, 4.608], [5.841, 2.288, 7.408], [1.502, 7.638, 5.204], [3.5, 0.166, 2.947], [5.914, 9.94, 1.159], [10.594, 5.227, 4.79], [3.837, 7.442, 0.712], [10.507, 3.58, 8.202], [1.893, 8.805, 1.666], [5.63, 6.148, 4.373], [6.467, 7.74, 9.727], [10.494, 9.39, 10.026], [7.247, 3.473, 4.624], [6.764, 7.258, 6.919], [9.798, 3.076, 5.823], [7.727, 0.001, 10.336], [2.39, 3.048, 8.178], [2.561, 6.052, 3.292], [0.783, 6.435, 10.291], [5.29, 10.498, 8.461], [10.412, 1.342, 10.366], [3.94, 6.269, 6.3], [8.135, 9.35, 7.935], [0.082, 0.265, 7.399], [2.605, 0.717, 7.212], [10.492, 4.075, 0.222], [9.417, 6.93, 7.47], [2.938, 10.214, 10.306], [8.499, 4.704, 2.206], [0.486, 0.505, 2.467], [5.858, 5.408, 8.424], [1.057, 5.789, 7.684], [8.443, 0.923, 5.336], [5.799, 2.912, 2.054], [6.191, 0.92, 3.525], [2.229, 1.882, 1.244], [7.521, 2.431, 0.28], [4.739, 3.846, 5.68], [4.26, 1.391, 5.142], [0.575, 3.163, 3.183], [8.942, 7.368, 10.119]], "Zr": [[1.087, 10.461, 0.59], [1.494, 4.563, 9.34], [2.125, 1.546, 3.494], [0.828, 2.084, 6.927], [10.398, 7.176, 4.134], [6.721, 7.608, 3.629], [4.001, 9.316, 1.537], [7.835, 2.421, 6.516], [1.983, 6.702, 1.419], [10.036, 5.058, 6.777], [9.242, 3.615, 3.79], [1.416, 9.554, 6.041], [3.557, 7.29, 4.635], [5.836, 5.478, 6.33], [7.74, 6.405, 8.576]]}}, "run_times": ["melt and quench on the learned potential PET-MAD-S 1.6 (with VASP's single points, to correct its pressure), 6 runs (96 to 101 atoms): 6,429 to 9,370 s each on 4 vCPUs (AMD EPYC).", "r²SCAN+rVV10 relaxation in VASP, 6 runs (96 to 101 atoms): 229 to 1,396 s each on 16 vCPUs (AMD EPYC, Intel Xeon).", "r²SCAN response to a field in VASP, 4 runs (96 atoms): 1,296 to 2,192 s each on 16 vCPUs (AMD EPYC).", "r²SCAN+rVV10 force constants in VASP, 4 runs (96 atoms): 437 to 916 s each on 16 vCPUs (AMD EPYC, Intel Xeon).", "r²SCAN+rVV10 elastic constants in VASP, 5 runs (96 to 101 atoms): 882 to 1,302 s each on 16 vCPUs (AMD EPYC, Intel Xeon).", "HSE06 levels in VASP, 4 runs (96 atoms): 218 to 274 s each on 16 vCPUs (AMD EPYC, Intel Xeon).", "r²SCAN optical spectrum in VASP, 4 runs (96 atoms): 549 to 720 s each on 16 vCPUs (AMD EPYC, Intel Xeon).", "r²SCAN+rVV10 elastic constants in VASP, with no result: 809 s on 16 vCPUs (Intel Xeon)."]}